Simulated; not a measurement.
{"formula": "AlAsO4", "space_group": "P3_121", "property": "point defect", "of": {"defect": "interstitial H"}, "method": {"name": "DD-RSH-CAM supercell at one k-point, with the atoms held where r²SCAN left them after a search in PBEsol, and corrected for its size", "program": "VASP 6.6.1, with our DFT code for the band gap and the permittivities, and pydefect 0.10.1 for the correction", "known_error": "This sort of defect wasn't checked systematically, but donors' levels deeper than 0.1 eV were 0.4 eV from measured ones on average, and anion vacancies' 0.2 eV."}, "notes": ["Charges from +1 to −1 were calculated, in a supercell of 72 atoms whose images lie 10.1 Å apart. There, at one k-point, VASP relaxed twelve defect structures with PBEsol, and then, with r²SCAN, the best at each charge that the defect held. A relaxation stops, often at its first step in the second functional, once it is predicted to gain under 4 meV more in the first or 8 meV in the second, and that gain is counted. One that runs out of steps may have up to 50 meV left. The size correction (after Kumagai and Oba) uses a static permittivity of 4.9 to 5.0 by axis.", "VASP then ran DD-RSH-CAM on four of the defect's structures and on the perfect cell, with the atoms held. Those are the states that were stable in r²SCAN or might become so, and the hybrid hasn't tested any other charge. The valence-band top is the perfect cell's highest level, moved by r²SCAN's step from its k-point to the true top, and the gap of 9.3 eV is DD-RSH-CAM's by our DFT code. DD-RSH-CAM's share of exact exchange falls from 100% at short range to 39% at long range, which is the inverse of the crystal's electronic permittivity, and is half way between at 0.4 Å.", "Only a few of its possible places were calculated, so a lower one may have been missed. Only the nearest neighbours are listed, so longer bonds may be left out.", "In our tests on nine oxides of Zn, Cd or main-group metals, DD-RSH-CAM's gap was always wider than the measured one, by 0.7 eV on average. So this gap may be too wide, and levels may lie nearer one edge or both than is given.", "The remaining notes are on the crystal's structure and ground state.", "The gap in r²SCAN is typically 20 to 30% too narrow, by our tests."], "caution": "Some of these results are doubtful; see the notes after them.", "structure": {"cell": {"a": 5.035, "c": 11.265}, "sites": [["Al", "3a", 0.4576, 0, "1/3"], ["As", "3b", 0.4557, 0, "5/6"], ["O", "6c", 0.1087, 0.7019, 0.2809], ["O", "6c", 0.1178, 0.7138, 0.7866]], "relaxed_in": "r²SCAN", "starting_structure": "a measured one from the Crystallography Open Database"}, "values": {"host_band_gap_eV": 9.28, "stable_charges": [1, -1], "transition_levels": [{"charges": "+1/-1", "above_valence_band_eV": 6.51, "below_conduction_band_eV": 2.77}]}, "ground_state": {"method": "r²SCAN", "program": "our DFT code", "energy_above_hull_meV_per_atom": 0, "magnetic_order": "none"}, "notes_on_the_results": {"notes": ["As the Fermi level rises through the gap, the defect's charge goes from +1 to −1. (+1/−1) lies 6.51 eV above the valence-band top and 2.77 eV below the conduction-band bottom. It takes more than one electron at once (negative U), and there the charge 0 lies 0.15 eV higher.", "Counting from the valence-band top, the study from r²SCAN's energies, in HSE06's gap of 6.3 eV, has (+1/0) at 4.16 eV; (0/−1) at 4.33 eV. That puts (+1/0) 2.12 eV and (0/−1) 1.95 eV below HSE06's conduction-band bottom.", "At a charge of +1, it has 1 O at 1.03 Å. At a charge of −1, it has 1 O at 0.97 Å, and one O atom has moved 1.2 Å towards it.", "At a charge of −1, DD-RSH-CAM leaves a force of 1.7 eV/Å, net of any in the perfect cell, on an atom, so that state might gain up to some tenths of an eV by relaxing.", "In r²SCAN the lowest state at a charge of −1 came from the proton's own structure, and lies 1.08 eV below the best from the other starting structures. From +1 to that state the H stays bonded to O, and one As–O bond lengthens from 1.80 to 2.61 Å."]}, "run_times": {"this_property": ["Our DFT code, r²SCAN DFPT permittivity and Born charges with their ground state (18 atoms, 50 k-points, 72-point k-mesh for the field's response in a reduced basis): 1.9 min on 16 vCPUs (AMD EPYC).", "Our DFT code, RPA@r²SCAN dielectric matrix at one q-point with its ground state (18 atoms, 4 k-points, 1,032 empty bands, 150 eV screening cutoff): 24 s on 16 vCPUs (AMD EPYC).", "Our DFT code, DD-RSH-CAM single point (18 atoms, 36 k-points): 32 s on 16 vCPUs (Intel Xeon).", "Our DFT code, DD-RSH-CAM's screened stand-in single point with band energies (18 atoms, 36 k-points, bands at 1 k-point): 43 s on 16 vCPUs (AMD EPYC).", "Our DFT code, r²SCAN single point (18 atoms, 50 k-points): 6 s on 4 vCPUs (Intel Xeon).", "Our DFT code, HSE06 single point with band energies (18 atoms, 36 k-points, bands at 1 k-point): 31 s on 16 vCPUs (Intel Xeon).", "Our DFT code, r²SCAN single point with band energies (18 atoms, 72 k-points, bands at 4 k-points): 9 s on 4 vCPUs (Intel Xeon).", "Our DFT code, r²SCAN DFPT Γ-point phonons, permittivity and Born charges with their ground state (18 atoms, 50 k-points, 72-point k-mesh for the field's response in a reduced basis): 7.9 min on 16 vCPUs (Intel Xeon).", "pydefect, finite-size charge corrections, 16 runs: 2 to 4 s each on 4 vCPUs, summing to 39 s.", "Its runs, timed or not, include those on the perfect crystal, and the semilocal search for the defect's structures."]}}